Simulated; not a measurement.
{"formula": "GaN", "space_group": "P6_3mc", "property": "orbital make-up of the electronic states", "method": {"name": "r²SCAN, with Löwdin's projections of the states", "program": "our DFT code", "known_error": "In our tests on 61 crystals, our DFT code and VASP agreed within 0.05 eV on a centre and 1 point on a share nine times in ten, but another choice of orbitals often changes a share by 10 to 60% of itself, and typically moves a centre by 0.1 eV, or by 0.3 for an early metal's d and 0.7 for a metal's p."}, "notes": ["Our DFT code projects the states on free atoms' orbitals, made orthogonal by Löwdin's method, and our own script averages over energy, so counts and shares are approximate.", "A shell's centre is the mean energy of the middle 80% of its filled states, over all its element's atoms, and its marks are the means around their 10% and 90% points. Its count includes its share of the bonds, so a formally empty shell has one too.", "What a shell has below the lowest energy that is counted, as in the 2s bands of N, O and F, is left out, so its count can be short.", "Energies are from the valence-band top, and states are counted down to −12 eV, or −17 for Ga 4s. A shell may have gaps between its marks, so its centre is a mean and needn't be a level. Weight in a distant band can pull a mark far out, and the centre too.", "The shares of the highest filled and the lowest empty state are means over any states that are degenerate with them. Those within 0.3 eV can differ, since a flatter band nearby can outweigh that state.", "The remaining notes are on the crystal's structure and ground state.", "The gap in r²SCAN is typically 20 to 30% too narrow, by our tests."], "caution": "Some of these results are doubtful; see the notes after them.", "structure": {"cell": {"a": 3.183, "c": 5.183}, "sites": [["Ga", "2b", "1/3", "2/3", 0], ["N", "2b", "1/3", "2/3", 0.3769]], "relaxed_in": "r²SCAN", "starting_structure": "a calculated one from the Materials Project"}, "values": {"filled_shells": {"Ga 4s": {"electrons_per_atom": 0.7, "centre_eV": -7.27, "lower_mark_eV": -15.9, "upper_mark_eV": -3.3}, "Ga 4p": {"electrons_per_atom": 0.9, "centre_eV": -3.34, "lower_mark_eV": -7.2, "upper_mark_eV": -1.3}, "N 2p": {"electrons_per_atom": 4.3, "centre_eV": -2.84, "lower_mark_eV": -6.0, "upper_mark_eV": -0.9}}, "shares_within_0.3_eV_of_the_valence_band_top_percent": {"N 2p": 92, "Ga 4p": 3, "the rest": 4}, "shares_within_0.3_eV_of_the_conduction_band_bottom_percent": {"Ga 4s": 48, "N 2p": 6, "Ga 4p": 4, "the rest": 42}, "shares_of_the_highest_filled_state_percent": {"N 2p": 94, "Ga 4p": 1, "the rest": 5}, "shares_of_the_lowest_empty_state_percent": {"Ga 4s": 55, "the rest": 45}}, "ground_state": {"method": "r²SCAN", "program": "our DFT code", "energy_above_hull_meV_per_atom": 0, "magnetic_order": "none"}, "notes_on_the_results": {"notes": ["The rest of the states lies in shells that aren't named, such as most elements' outer s, or in no orbital, as between the atoms. At the conduction-band bottom it is so large that the named shells are a poor description."]}, "run_times": {"this_property": ["Our DFT code, r²SCAN single point with density of states (4 atoms, 405 k-points, 4,400-point k-mesh for the density of states): 5 s on 4 vCPUs (AMD EPYC)."]}}